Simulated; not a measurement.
{"formula": "SrAl2Ge2", "space_group": "I4/mmm", "property": "band gap", "method": {"name": "HSE06, without phonons or spin–orbit coupling", "program": "dft", "known_error": "In our tests HSE06 closed several narrow gaps, of up to 0.3 eV, and an optical one of 0.75 eV. A zero can also be false where the real crystal has a lower symmetry."}, "structure": {"cell": {"a": 4.094, "c": 13.345}, "sites": [["Sr", "2a", 0, 0, 0], ["Al", "4d", 0, 0.5, 0.25], ["Ge", "4e", 0, 0, 0.3673]], "relaxed_in": "r²SCAN", "starting_structure": "a calculated one from the Alexandria database"}, "values": {"band_gap_eV": 0.0}, "ground_state": {"method": "r²SCAN", "program": "dft", "energy_above_hull_meV_per_atom": 78, "band_gap_eV": 0.0, "magnetic_order": "none"}, "notes_on_the_results": {"notes": ["The remaining notes are on the crystal's structure and ground state.", "The crystal lies 78 meV per atom above another structure of this formula, one from the Materials Project in space group P-3m1."]}, "run_times": {"this_property": ["HSE06 single point with band energies (5 atoms, 147 k-points, bands at 5 k-points): 12 s on 16 vCPUs (Intel Xeon)."]}}